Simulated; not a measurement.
{"formula": "RbPb2Br5", "space_group": "I4/mcm", "property": "relaxed structure and ground state", "method": {"name": "r²SCAN", "program": "dft", "spin_orbit_shift_from": {"band gap": "r²SCAN+SOC", "formation energy": "r²SCAN+SOC"}, "in_general": "The crystal is relaxed with density functional theory in a plane-wave PAW code, using r²SCAN, a meta-GGA functional, with spin. DFT starts from a learned potential's guess (PET-MAD or PET-OMat) where that lies near the starting structure, and from the starting structure too where the guess goes far. A few collinear magnetic orders are tried wherever a moment survives, and the relaxation keeps the starting symmetry unless such an order lowers it. All this is at 0 K, for perfectly ordered crystals, without zero-point energy, spin–orbit coupling, a Hubbard U or long-range dispersion forces."}, "values": {"volume_Å3_per_atom": 33.36, "density_g_per_cm3": 5.6, "formation_energy_eV_per_atom": -1.329, "cohesive_energy_eV_per_atom": 2.96, "band_gap_eV": 3.41, "least_direct_gap_eV": 3.59, "formation_energy_with_spin_orbit_eV_per_atom": -1.257, "band_gap_with_spin_orbit_eV": 2.81, "magnetic_order": "none"}, "structure": {"cell": {"a": 8.48, "c": 14.847}, "sites": [["Rb", "4a", 0, 0, 0.25], ["Pb", "8h", 0.1664, 0.6664, 0], ["Br", "4c", 0, 0, 0], ["Br", "16l", 0.1557, 0.6557, 0.3664]], "relaxed_in": "r²SCAN", "starting_structure": "a measured one from the Crystallography Open Database", "before_relaxation": {"space_group": "I4/mcm", "cell": {"a": 8.41, "c": 14.5}, "sites": [["Rb", "4a", 0, 0, 0.25], ["Pb", "8h", 0.158, 0.658, 0], ["Br", "4c", 0, 0, 0], ["Br", "16l", 0.163, 0.663, 0.365]]}}, "measured": ["Measured at an unlisted temperature: a = 8.410 Å and c = 14.500 Å (Journal of the Chemical Society, page 119, 1937; COD 1010211). Cells that old were often given in kX units, and so may be 0.2% too short. The relaxed volume is 4.1% larger. In the measured cell, the relaxed fractional coordinates put every atom within 0.10 Å of its measured place."], "notes_on_the_results": {"notes": ["Relaxed RbPb₂Br₅: space group I4/mcm, 16 atoms in the primitive cell, 33.36 Å³ per atom, 5.60 g/cm³", "Neighbours: Rb has 10 Br (8 at 3.64 and 2 at 3.71 Å). Pb has 8 Br (2 at 2.91, 2 at 3.16 and 4 at 3.38 Å). Br1 has 4 Pb at 3.16 Å and 2 Rb at 3.71 Å. Br2 has 3 Pb (1 at 2.91 and 2 at 3.38 Å) and 2 Rb at 3.64 Å. The shortest Pb–Pb distance is 3.99 Å.", "Formation energy: −1.329 eV per atom, from bcc Rb (space group Im-3m), fcc Pb (space group Fm-3m) and solid Br₂ (space group Cmce).", "Magnetism: no moments survive from a start with parallel spins.", "Band gap (r²SCAN): 3.41 eV, indirect, from a point near k = (0.55, 0, 0.04) to the zone-boundary point k = (0, 0, 1). The least direct gap is 3.59 eV, at the zone-boundary point k = (0, 0, 1). Here k is in the reciprocal axes of the conventional cell.", "Band gap in r²SCAN, with spin–orbit coupling: 2.81 eV, against 3.41 eV without it. With it the least direct gap is 2.98 eV.", "In r²SCAN the coupling raises the formation energy by 0.072 eV per atom, to −1.257."]}, "run_times": {"this_calculation": ["r²SCAN single point, 3 runs (16 atoms): from 11 s (16 k-points) to 19 s (16 k-points, spin-polarised) on 4 vCPUs (Intel Xeon), summing to 48 s.", "r²SCAN relaxation (16 atoms, 16 k-points, 5 steps): 23 s on 4 vCPUs (Intel Xeon).", "r²SCAN single point with band energies, 3 runs (16 atoms, 16 k-points): from 6 s (bands at 26 k-points) to 12 s (bands at 31 k-points) on 16 vCPUs (AMD EPYC), summing to 27 s.", "r²SCAN+SOC single point with band energies, 2 runs (16 atoms, 16 k-points): 17 s (bands at 10 k-points) and 31 s (with a search for the band edges over many further k-points) on 16 vCPUs (Intel Xeon).", "Together these used 25 vCPU-minutes."]}}